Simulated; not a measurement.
{"material": "ZnO with Na on 4.17% of the cation sites and B on 4.17% of the cation sites, stress-free", "series": ["ZnO with 2 Na on cation sites and 2 X on cation sites, in a cell of 48 formula units, stress-free: the element X changes", "ZnO with n Na on cation sites and n B on cation sites, in a cell of 48 formula units, stress-free: the number n changes"], "method": "Plane-wave PAW DFT in our DFT code, with static nuclei, in a neutral periodic cell of 48 formula units, Zn44Na2B2O48. Structures were searched with the learned potential PET-MAD, which also proposed the steps, and relaxed on r²SCAN+rVV10's forces at the k-point (¼, ¼, ¼). Values in r²SCAN, PBEsol and LDA are each relaxed again in that functional, on its own lattice, and HSE06's are single points on the r²SCAN+rVV10 structures. Energies, gaps and charges are taken on four k-points that include Γ, after a search for lower electronic states, which also tries spin in the main method, and in the others if the gap is narrow. A gap is between the last filled and the first empty level there, a defect's included. The smooth cutoff is centred at 570 eV, or 510 eV in HSE06. The cell's size and c/a are free, and it keeps its hexagonal or cubic shape. The cations are in one fixed quasi-random arrangement. Coordinations are Hoppe's effective ones, with their weighted bond lengths. The layered structure is the wurtzite's own cell, relaxed with each column's mean buckling held at zero, so it needn't be a minimum. Rock salt and zinc blende have a quasi-random arrangement of their own. Two cells' levels are lined up by the mean electrostatic potential at their O atoms. There is no vibrational, surface or interface energy.", "known_errors": ["The checks against measurements give mean differences, for r²SCAN+rVV10 unless another method is named. Our marks were set beforehand. A value's is in brackets, and changes between compositions or stresses have to be within 50% of their size, with 80% going the right way.", "The lattice constant a, against AlScN and GaScN films: 0.8% off on 13 values (mark 1%); the changes are 31% off; 9 of 9 go the right way. This met our marks.", "The ratio c/a, against AlScN, AlBN, GaScN and ZnMgO films: 0.9% off on 20 values (mark 1.5%); the changes are 33% off; 12 of 12 go the right way. This met our marks.", "The HSE06 gap, against AlScN, AlBN, AlYN and ZnMgO films: 12% off on 13 values (mark 10%); the changes are 39% off; 7 of 8 go the right way. This missed our marks.", "The dopant's share past which rock salt is lower than wurtzite, against where it first appears in films: 33% off on 4 values (mark 25%). This missed our marks. It's 49% against 35 to 40% in AlScN, 37% against 58% in ZnMgO, and 19% against 30% in AlCrN.", "Other dopants weren't checked, nor the effects of vacancies or strain.", "VASP's r²SCAN+rVV10 differs by 1% on 7 energies (of 339 meV per formula unit on average).", "In undoped crystals, on 33 energies (of 350 meV per formula unit on average), the differences from the RPA are 3% for r²SCAN+rVV10, 5% for r²SCAN, 9% for PBEsol, 6% for LDA and 4% for HSE06.", "A doped cell's stress-free phases are searched twice, the second time harder. So a lower form may remain.", "Another quasi-random arrangement of the dopants changed 36 energies between phases by 5% on average, and 27 meV per formula unit at most."], "energy_over_the_wurtzite_phase_meV_per_formula_unit": {"layered hexagonal (held flat)": {"r²SCAN+rVV10": 123.8, "r²SCAN": 130.6, "PBEsol": 137.1, "LDA": 143.2, "HSE06": 141.6, "methods_agree_on_the_sign": "yes"}, "rock salt": {"r²SCAN+rVV10": 149.0, "r²SCAN": 193.2, "PBEsol": 213.7, "LDA": 210.9, "HSE06": 244.1, "methods_agree_on_the_sign": "yes"}, "zinc blende": {"r²SCAN+rVV10": 23.1, "r²SCAN": 23.9, "PBEsol": 20.0, "LDA": 19.2, "HSE06": 29.3, "methods_agree_on_the_sign": "yes"}}, "lowest_of_these": {"r²SCAN+rVV10": "wurtzite", "r²SCAN": "wurtzite", "PBEsol": "wurtzite", "LDA": "wurtzite", "HSE06": "wurtzite"}, "changes": {"from": "ZnO, stress-free", "the layered hexagonal (held flat) phase's energy over the wurtzite phase's, in meV per formula unit": {"r²SCAN+rVV10": 16.2, "r²SCAN": 11.8, "PBEsol": 15.4, "LDA": 18.8, "HSE06": 10.4, "methods_agree_on_the_sign": "yes"}, "the rock salt phase's energy over the wurtzite phase's, in meV per formula unit": {"r²SCAN+rVV10": -2.7, "r²SCAN": -12.7, "PBEsol": -10.5, "LDA": -5.8, "HSE06": -19.3, "methods_agree_on_the_sign": "yes"}, "the zinc blende phase's energy over the wurtzite phase's, in meV per formula unit": {"r²SCAN+rVV10": 5.7, "r²SCAN": 5.9, "PBEsol": 6.0, "LDA": 6.0, "HSE06": 6.4, "methods_agree_on_the_sign": "yes"}, "the wurtzite phase's gap, in eV": {"r²SCAN+rVV10": 0.02, "r²SCAN": 0.02, "PBEsol": 0.05, "LDA": 0.04, "HSE06": -0.01, "methods_agree_on_the_sign": "too close to tell"}, "the wurtzite phase's last filled and first empty levels, in eV": {"HSE06": [0.1, 0.09]}}, "phases": {"wurtzite": {"search": "PET-MAD relaxed 51 starts, of which 51 kept this phase, and r²SCAN+rVV10 refined 2.", "r²SCAN+rVV10": {"a_A": 3.203, "c_A": 5.168, "c_over_a": 1.614, "mean_u": 0.3789, "least_and_most_buckling_of_a_column_A": [0.48, 0.88], "volume_per_cation_site_A3": 22.95, "by_element": {"Zn": {"coordination": 3.9, "bond_A": 1.964, "bader_charge_e": 1.29}, "Na": {"coordination": 4.0, "bond_A": 2.177, "bader_charge_e": 0.85}, "B": {"coordination": 4.0, "bond_A": 1.519, "bader_charge_e": 2.42}, "O": {"coordination": 3.5, "bond_A": 1.887, "bader_charge_e": -1.32}}}, "r²SCAN": {"a_A": 3.213, "c_A": 5.184}, "PBEsol": {"a_A": 3.207, "c_A": 5.186}, "LDA": {"a_A": 3.165, "c_A": 5.125}, "gap_eV": {"r²SCAN+rVV10": 1.23, "r²SCAN": 1.28, "PBEsol": 0.77, "LDA": 0.85, "HSE06": 2.56}}, "layered hexagonal (held flat)": {"r²SCAN+rVV10": {"a_A": 3.377, "c_A": 4.525, "c_over_a": 1.34, "mean_u": 0.5, "least_and_most_buckling_of_a_column_A": [0.0, 0.0], "volume_per_cation_site_A3": 22.34, "by_element": {"Zn": {"coordination": 4.1, "bond_A": 2.003, "bader_charge_e": 1.31}, "Na": {"coordination": 4.5, "bond_A": 2.178, "bader_charge_e": 0.85}, "B": {"coordination": 3.0, "bond_A": 1.421, "bader_charge_e": 2.41}, "O": {"coordination": 3.8, "bond_A": 1.927, "bader_charge_e": -1.33}}}, "r²SCAN": {"a_A": 3.382, "c_A": 4.563}, "PBEsol": {"a_A": 3.376, "c_A": 4.57}, "LDA": {"a_A": 3.336, "c_A": 4.496}, "gap_eV": {"r²SCAN+rVV10": 1.37, "r²SCAN": 1.4, "PBEsol": 0.91, "LDA": 1.04, "HSE06": 2.65}, "last_filled_and_first_empty_levels'_shifts_from_the_wurtzite_phase_eV": {"HSE06": [-0.1, -0.01]}}, "rock salt": {"search": "PET-MAD relaxed 51 starts, of which 51 kept this phase, and r²SCAN+rVV10 refined 2.", "r²SCAN+rVV10": {"a_A": 4.269, "volume_per_cation_site_A3": 19.45, "by_element": {"Zn": {"coordination": 5.7, "bond_A": 2.115, "bader_charge_e": 1.33}, "B": {"coordination": 3.0, "bond_A": 1.397, "bader_charge_e": 2.41}, "Na": {"coordination": 6.0, "bond_A": 2.257, "bader_charge_e": 0.85}, "O": {"coordination": 5.1, "bond_A": 2.023, "bader_charge_e": -1.35}}}, "r²SCAN": {"a_A": 4.284}, "PBEsol": {"a_A": 4.283}, "LDA": {"a_A": 4.228}, "gap_eV": {"r²SCAN+rVV10": 1.65, "r²SCAN": 1.64, "PBEsol": 0.98, "LDA": 1.18, "HSE06": 2.85}, "last_filled_and_first_empty_levels'_shifts_from_the_wurtzite_phase_eV": {"HSE06": [-0.07, 0.22]}}, "zinc blende": {"search": "PET-MAD relaxed 51 starts, of which 51 kept this phase, and r²SCAN+rVV10 refined 2.", "r²SCAN+rVV10": {"a_A": 4.508, "volume_per_cation_site_A3": 22.91, "by_element": {"Zn": {"coordination": 3.9, "bond_A": 1.963, "bader_charge_e": 1.28}, "B": {"coordination": 4.0, "bond_A": 1.516, "bader_charge_e": 2.42}, "Na": {"coordination": 4.0, "bond_A": 2.165, "bader_charge_e": 0.85}, "O": {"coordination": 3.5, "bond_A": 1.887, "bader_charge_e": -1.31}}}, "r²SCAN": {"a_A": 4.522}, "PBEsol": {"a_A": 4.518}, "LDA": {"a_A": 4.461}, "gap_eV": {"r²SCAN+rVV10": 0.96, "r²SCAN": 0.99, "PBEsol": 0.49, "LDA": 0.6, "HSE06": 2.17}, "last_filled_and_first_empty_levels'_shifts_from_the_wurtzite_phase_eV": {"HSE06": [0.3, -0.09]}}}, "r²SCAN+rVV10_structure_of_the_wurtzite_phase": {"cell_A": [[9.608, 0.0, 0.0], [0.0, 11.094, 0.0], [0.0, 0.0, 10.336]], "fractional_positions": {"Zn": "0.9993 0.0002 0.0015; 0.1680 0.2529 0.9984; 0.9982 0.1665 0.2499; 0.1717 0.4173 0.2561; 0.0026 0.0002 0.4987; 0.1725 0.2570 0.4987; 0.0026 0.1681 0.7496; 0.1736 0.4197 0.7374; 0.0060 0.4972 0.9974; 0.1702 0.7466 0.9994; 0.9957 0.6656 0.2481; 0.1678 0.9163 0.2509; 0.0019 0.4996 0.5022; 0.1632 0.7429 0.5010; 0.9950 0.6662 0.7524; 0.1643 0.9145 0.7523; 0.3347 0.9977 0.9943; 0.5041 0.2533 0.0029; 0.3368 0.1662 0.2434; 0.4961 0.4263 0.2567; 0.4920 0.2590 0.5014; 0.3364 0.1648 0.7536; 0.3364 0.4983 0.9980; 0.5037 0.7415 0.0062; 0.3385 0.6629 0.2560; 0.5051 0.9105 0.2500; 0.5000 0.7398 0.4928; 0.3334 0.6645 0.7401; 0.5006 0.9109 0.7524; 0.6664 0.9990 0.9980; 0.8331 0.2500 0.9994; 0.6667 0.1671 0.2527; 0.8323 0.4227 0.2490; 0.6602 0.0008 0.5022; 0.8317 0.2500 0.5025; 0.6642 0.1661 0.7485; 0.8303 0.4182 0.7503; 0.6702 0.5038 0.0090; 0.8290 0.7476 0.0077; 0.8265 0.9120 0.2529; 0.6605 0.5038 0.4919; 0.8285 0.7507 0.4924; 0.6703 0.6672 0.7484; 0.8350 0.9163 0.7506", "Na": "0.3340 0.0030 0.5034; 0.4973 0.4248 0.7456", "B": "0.3275 0.5062 0.5000; 0.6659 0.6643 0.2534", "O": "0.9942 0.9959 0.1921; 0.1646 0.2529 0.1892; 0.0031 0.1723 0.4406; 0.1984 0.4402 0.4482; 0.0001 0.0012 0.6898; 0.1696 0.2509 0.6880; 0.0012 0.1671 0.9408; 0.1719 0.4185 0.9283; 0.0036 0.4988 0.1892; 0.1708 0.7446 0.1918; 0.9941 0.6630 0.4358; 0.1539 0.9029 0.4353; 0.0010 0.4998 0.6902; 0.1631 0.7471 0.6907; 0.9971 0.6671 0.9451; 0.1640 0.9135 0.9450; 0.3384 0.9949 0.1881; 0.5057 0.2611 0.1960; 0.3326 0.1853 0.4267; 0.4619 0.4430 0.4517; 0.3333 0.9958 0.7152; 0.4993 0.2403 0.6848; 0.3364 0.1683 0.9471; 0.5074 0.4203 0.9575; 0.3317 0.5023 0.1865; 0.5338 0.7265 0.2036; 0.3305 0.6357 0.4480; 0.5122 0.9011 0.4339; 0.3200 0.5095 0.6411; 0.5021 0.7451 0.6815; 0.3369 0.6649 0.9325; 0.5026 0.9071 0.9468; 0.6667 0.0008 0.1882; 0.8313 0.2556 0.1904; 0.6618 0.1711 0.4421; 0.8323 0.4178 0.4377; 0.6667 0.9965 0.6924; 0.8341 0.2505 0.6921; 0.6675 0.1653 0.9402; 0.8336 0.4189 0.9432; 0.6663 0.5343 0.2076; 0.7956 0.7304 0.2036; 0.6668 0.6647 0.3987; 0.8307 0.9192 0.4402; 0.6835 0.5105 0.6735; 0.8343 0.7520 0.6819; 0.6690 0.6654 0.9368; 0.8341 0.9119 0.9430"}}, "run_times": ["one phase's search with PET-MAD, and its r²SCAN+rVV10 relaxations in our DFT code, 6 runs (96 atoms): 93 to 200 s each on 8 vCPUs (AMD EPYC, AMD EPYC 9755).", "one route's r²SCAN+rVV10 relaxations and elastic bands in our DFT code, with starts and steps from PET-MAD (96 atoms): 649 s on 8 vCPUs (AMD EPYC 9755).", "r²SCAN+rVV10 single points in our DFT code, with a search for lower electronic states and Bader charges (96 atoms): 698 s on 8 vCPUs (AMD EPYC 9755).", "the phases, bands and saddle relaxed again in r²SCAN, in our DFT code, with steps from PET-MAD (96 atoms): 462 s on 8 vCPUs (AMD EPYC 9755).", "r²SCAN single points in our DFT code, with a search for lower electronic states (96 atoms): 140 s on 8 vCPUs (AMD EPYC 9755).", "the phases, bands and saddle relaxed again in PBEsol, in our DFT code, with steps from PET-MAD (96 atoms): 459 s on 8 vCPUs (AMD EPYC 9755).", "PBEsol single points in our DFT code, with a search for lower electronic states (96 atoms): 224 s on 8 vCPUs (AMD EPYC 9755).", "the phases, bands and saddle relaxed again in LDA, in our DFT code, with steps from PET-MAD (96 atoms): 435 s on 8 vCPUs (AMD EPYC 9755).", "LDA single points in our DFT code, with a search for lower electronic states (96 atoms): 202 s on 8 vCPUs (AMD EPYC 9755).", "HSE06 single points in our DFT code, with a search for lower electronic states (96 atoms): 57 s on one H100."]}